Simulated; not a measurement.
{"material": "amorphous Y₀.₆Ga₀.₄O₁.₅ on Si", "family": "amorphous insulators on silicon, germanium and other cubic channels", "design": {"channel": "Si", "host": "Y", "guest": "Ga", "share": 0.4, "nitrogen": 0}, "what": "one periodic stack of amorphous Y₀.₆Ga₀.₄O₁.₅ and Si(001), with two interfaces", "formula": "Ga19Y29O88Si88", "method": "A stack is periodic, with two abrupt interfaces on Si(001), and has no native oxide, interlayer, hydrogen or fixed charge. The insulator has just enough extra anions to take the electrons of the faces' cut bonds. The insulator was melted and quenched between the faces by the learned potential PET-MAD, with every mass set to 25 u, under restraints that keep the channel whole, its back bonds free of anions, the anions apart and the film unpolarised. Then r²SCAN relaxed it for up to about eight steps at one k-point, with the channel's inner planes held, and lined up the two sides by the potentials at their atoms. The insulator's edges are medians over 6 cells of the glass alone, which PET-MAD quenched and r²SCAN relaxed. They are from PBE0 with 1/ε∞ of exact exchange, in one snapshot of PET-MAD's zero-point and 300 K vibrations. The channel's edges are HSE06's at r²SCAN's lattice, with the valence edge raised as spin–orbit coupling raises r²SCAN's. The code is our DFT code, but for the channel's lattice and spin–orbit shift and the glass's ε∞, which are VASP's.", "check_against_measurements": {"summary": "This method failed its check, against internal photoemission from one group on 12 channels and photoemission from seven groups on silicon. Between channels, a change in the insulator's conduction edge over the channel's valence edge was 0.68 eV off (root mean square), where 0.5 was allowed and predicting no change gives 0.70. A change of insulator was 0.69 eV off for electrons, against 0.64, and 0.87 for holes, against 0.92. Without silica, both were about twice as far off as predicting no change. Against internal photoemission, the conduction edges of insulators other than silica lay 0.5 eV too low on silicon, on average, and 0.5 eV too high on germanium. Barriers for holes were 0.7 eV too high on average, and Al₂O₃'s and HfO₂'s on silicon 0.9 to 2.3 eV too high. Nine of the alloy channels weren't compared, SiGe among them. The channel's gap, which the barrier for electrons subtracts, is unchecked, as are the density, the permittivity and the bonds.", "properties": {}}, "caveats": ["The potential feels no long-range field, and it sets where the ions near the interface end up, and so the interface's dipole. Melting eight pairs again in r²SCAN moved their mean barriers by up to 0.7 eV, and the standard errors leave that out.", "A stack has a gap if r²SCAN gives it over 0.3 eV at its one k-point. The others are averaged in, and the mean is unsound if they are the majority.", "By our own rule, a cell is partly crystallised if its cations' strongest Bragg peak is over half a perfect crystal's. Glassy ones have 0.15 to 0.4 of it, and some lie between.", "The hybrid's gaps of these glasses can miss those of real films by about 2 eV either way. Silica's is 9.9 eV against a measured 8.9 (Afanas'ev and Stesmans, 2000)."], "against_photoemission": "This very pair wasn't compared. In the check's Y₂O₃ on Si, the insulator's conduction edge over the channel's valence edge is 0.13 eV below the median of 2 series of measurements (whose values span 0.4 eV), and the barrier for holes is 0.14 eV below the median of 2 series of measurements (whose values span 0.8 eV). This design may miss by another amount.", "this_stack": {"electron_barrier_ev": 1.448, "hole_barrier_ev": 2.916, "r2scan_gap_at_one_k_point_ev": 0.576}, "mean_of_all_stacks": {"electron_barrier_ev": 1.019, "hole_barrier_ev": 3.346, "percent_with_a_gap": 100.0}, "partly_crystallised": false, "strongest_bragg_peak_of_the_cations": 0.224, "mean_atom_of_the_channel_faces": {"bonds_to_insulator_anions": 2.062, "bonds_to_insulator_cations": 0.0, "bonds_along_the_face": 0.0, "share_with_under_four_bonds": 0.0}, "largest_force_left_ev_angstrom": 0.087, "quench_ps": 14.4, "structure_from_learned_potential": {"lattice_angstrom": [[10.88, 0.0, 0.0], [0.0, 10.88, 0.0], [0.0, 0.0, 31.172]], "sites_fractional": [["Si", 0.0166, 0.0269, 0.4362], ["Si", 0.2669, 0.166, 0.4576], ["Si", 0.9822, 0.4767, 0.4395], ["Si", 0.2741, 0.7652, 0.4336], ["Si", 0.4977, 0.9662, 0.438], ["Si", 0.7774, 0.2664, 0.4406], ["Si", 0.509, 0.5312, 0.4428], ["Si", 0.7353, 0.7192, 0.4443], ["Si", 0.1313, 0.3721, 0.3966], ["Si", 0.3825, 0.1159, 0.3963], ["Si", 0.1265, 0.8789, 0.3942], ["Si", 0.3796, 0.6239, 0.3908], ["Si", 0.6226, 0.3776, 0.4006], ["Si", 0.8781, 0.1321, 0.392], ["Si", 0.639, 0.8644, 0.3952], ["Si", 0.8729, 0.6177, 0.3959], ["Si", 0.0069, 0.2565, 0.3497], ["Si", 0.2519, 0.0016, 0.3497], ["Si", 0.9978, 0.7484, 0.3517], ["Si", 0.2467, 0.4978, 0.3502], ["Si", 0.5016, 0.2524, 0.3531], ["Si", 0.7522, 0.0001, 0.3505], ["Si", 0.5044, 0.7529, 0.349], ["Si", 0.7458, 0.4971, 0.3512], ["Si", 0.125, 0.125, 0.3054], ["Si", 0.375, 0.375, 0.3054], ["Si", 0.125, 0.625, 0.3054], ["Si", 0.375, 0.875, 0.3054], ["Si", 0.625, 0.125, 0.3054], ["Si", 0.875, 0.375, 0.3054], ["Si", 0.625, 0.625, 0.3054], ["Si", 0.875, 0.875, 0.3054], ["Si", 0.0, 0.0, 0.2618], ["Si", 0.25, 0.25, 0.2618], ["Si", 0.0, 0.5, 0.2618], ["Si", 0.25, 0.75, 0.2618], ["Si", 0.5, 0.0, 0.2618], ["Si", 0.75, 0.25, 0.2618], ["Si", 0.5, 0.5, 0.2618], ["Si", 0.75, 0.75, 0.2618], ["Si", 0.125, 0.375, 0.2181], ["Si", 0.375, 0.125, 0.2181], ["Si", 0.125, 0.875, 0.2181], ["Si", 0.375, 0.625, 0.2181], ["Si", 0.625, 0.375, 0.2181], ["Si", 0.875, 0.125, 0.2181], ["Si", 0.625, 0.875, 0.2181], ["Si", 0.875, 0.625, 0.2181], ["Si", 0.0, 0.25, 0.1745], ["Si", 0.25, 0.0, 0.1745], ["Si", 0.0, 0.75, 0.1745], ["Si", 0.25, 0.5, 0.1745], ["Si", 0.5, 0.25, 0.1745], ["Si", 0.75, 0.0, 0.1745], ["Si", 0.5, 0.75, 0.1745], ["Si", 0.75, 0.5, 0.1745], ["Si", 0.125, 0.125, 0.1309], ["Si", 0.375, 0.375, 0.1309], ["Si", 0.125, 0.625, 0.1309], ["Si", 0.375, 0.875, 0.1309], ["Si", 0.625, 0.125, 0.1309], ["Si", 0.875, 0.375, 0.1309], ["Si", 0.625, 0.625, 0.1309], ["Si", 0.875, 0.875, 0.1309], ["Si", 0.0045, 0.9983, 0.086], ["Si", 0.2468, 0.2511, 0.0865], ["Si", 0.9955, 0.5018, 0.0863], ["Si", 0.2511, 0.7521, 0.0855], ["Si", 0.4953, 0.0049, 0.0897], ["Si", 0.7479, 0.2533, 0.0886], ["Si", 0.4997, 0.5015, 0.0864], ["Si", 0.752, 0.747, 0.0868], ["Si", 0.1201, 0.3742, 0.0434], ["Si", 0.3733, 0.1262, 0.044], ["Si", 0.1292, 0.8793, 0.0389], ["Si", 0.3801, 0.627, 0.0418], ["Si", 0.6224, 0.3738, 0.0434], ["Si", 0.8801, 0.1334, 0.0475], ["Si", 0.6222, 0.8791, 0.0499], ["Si", 0.8715, 0.6249, 0.0392], ["Si", 0.9758, 0.2687, 0.9984], ["Si", 0.2813, 0.9874, 0.9957], ["Si", 0.0271, 0.7253, 0.998], ["Si", 0.235, 0.5117, 0.0019], ["Si", 0.5181, 0.2262, 0.0001], ["Si", 0.7343, 0.023, 0.0104], ["Si", 0.4924, 0.7775, 0.0016], ["Si", 0.7611, 0.4741, 0.9973], ["Y", 0.2177, 0.9948, 0.6097], ["Y", 0.629, 0.3267, 0.9025], ["Ga", 0.1451, 0.1589, 0.9191], ["O", 0.4541, 0.3411, 0.6718], ["Y", 0.4705, 0.4218, 0.6091], ["O", 0.6082, 0.8138, 0.5721], ["O", 0.0767, 0.3461, 0.529], ["O", 0.4001, 0.598, 0.8261], ["O", 0.0565, 0.8437, 0.7026], ["O", 0.6517, 0.6359, 0.7782], ["O", 0.6883, 0.498, 0.952], ["O", 0.041, 0.0414, 0.6443], ["O", 0.0973, 0.4745, 0.711], ["Ga", 0.6312, 0.8142, 0.7745], ["Ga", 0.0616, 0.3161, 0.6983], ["Ga", 0.3681, 0.6842, 0.7761], ["Y", 0.5272, 0.4577, 0.8008], ["O", 0.2215, 0.7334, 0.4818], ["O", 0.1989, 0.2865, 0.6657], ["O", 0.085, 0.96, 0.7878], ["Y", 0.2288, 0.2389, 0.7974], ["O", 0.4868, 0.2537, 0.9502], ["Y", 0.5905, 0.6601, 0.6959], ["O", 0.9425, 0.6423, 0.7658], ["Y", 0.3746, 0.7656, 0.8757], ["O", 0.8531, 0.6648, 0.6281], ["O", 0.6194, 0.2238, 0.7709], ["O", 0.4204, 0.5063, 0.4825], ["Y", 0.3103, 0.4559, 0.7038], ["O", 0.3225, 0.0865, 0.7508], ["O", 0.2414, 0.2626, 0.8882], ["O", 0.1268, 0.4668, 0.8078], ["O", 0.818, 0.1235, 0.8141], ["O", 0.5493, 0.0001, 0.4862], ["Ga", 0.0737, 0.7404, 0.9012], ["Y", 0.4763, 0.1946, 0.7196], ["Y", 0.8357, 0.4634, 0.644], ["O", 0.1135, 0.1383, 0.4539], ["O", 0.9615, 0.9793, 0.4827], ["O", 0.5332, 0.3195, 0.555], ["O", 0.6643, 0.4942, 0.8639], ["O", 0.3025, 0.0553, 0.4917], ["Y", 0.8805, 0.1135, 0.8791], ["O", 0.2801, 0.9697, 0.675], ["O", 0.8925, 0.1395, 0.5581], ["O", 0.6441, 0.0902, 0.5636], ["O", 0.5835, 0.7481, 0.9621], ["O", 0.0176, 0.3999, 0.6131], ["Y", 0.8401, 0.2265, 0.7552], ["O", 0.2763, 0.4448, 0.5809], ["O", 0.1497, 0.5878, 0.8898], ["O", 0.4825, 0.7979, 0.6528], ["O", 0.7863, 0.9697, 0.9671], ["Ga", 0.0257, 0.5363, 0.8506], ["Y", 0.7318, 0.2938, 0.5497], ["O", 0.8775, 0.3739, 0.4563], ["O", 0.3931, 0.8553, 0.4494], ["O", 0.713, 0.8193, 0.7197], ["O", 0.1533, 0.9192, 0.5449], ["O", 0.0955, 0.6116, 0.5578], ["O", 0.6212, 0.1266, 0.8762], ["O", 0.3829, 0.8771, 0.9874], ["O", 0.2269, 0.6575, 0.744], ["O", 0.4462, 0.5991, 0.9111], ["Y", 0.1285, 0.0355, 0.7132], ["O", 0.8939, 0.84, 0.5626], ["O", 0.075, 0.0758, 0.8735], ["O", 0.3159, 0.5884, 0.649], ["O", 0.4031, 0.9976, 0.5764], ["Y", 0.2331, 0.4697, 0.5055], ["Y", 0.7675, 0.9917, 0.5199], ["Y", 0.7626, 0.6847, 0.5663], ["Y", 0.3406, 0.8682, 0.522], ["O", 0.7389, 0.1919, 0.484], ["O", 0.5899, 0.0612, 0.6847], ["Y", 0.9373, 0.853, 0.7596], ["O", 0.8693, 0.3717, 0.9874], ["Y", 0.4106, 0.1263, 0.8907], ["O", 0.7451, 0.5265, 0.7034], ["O", 0.4597, 0.9317, 0.8979], ["O", 0.3588, 0.7006, 0.5666], ["O", 0.3114, 0.8332, 0.8114], ["Ga", 0.7299, 0.9747, 0.6969], ["O", 0.7422, 0.3038, 0.6182], ["O", 0.3646, 0.3386, 0.7635], ["O", 0.9686, 0.7159, 0.8551], ["O", 0.0727, 0.2201, 0.7492], ["O", 0.5924, 0.5817, 0.6177], ["O", 0.2838, 0.4396, 0.9615], ["O", 0.2026, 0.1782, 0.5808], ["Ga", 0.6484, 0.1098, 0.8157], ["O", 0.1906, 0.8513, 0.8863], ["O", 0.2996, 0.2791, 0.4891], ["Ga", 0.7946, 0.5594, 0.7583], ["Y", 0.0743, 0.1422, 0.5278], ["O", 0.3081, 0.0684, 0.8327], ["Ga", 0.8287, 0.4412, 0.8498], ["O", 0.6221, 0.6254, 0.4585], ["Ga", 0.4939, 0.7154, 0.6012], ["O", 0.8228, 0.9311, 0.8848], ["Y", 0.3134, 0.4557, 0.8929], ["O", 0.8614, 0.0361, 0.727], ["Ga", 0.613, 0.6093, 0.9128], ["Ga", 0.1691, 0.9582, 0.8388], ["O", 0.7828, 0.9633, 0.64], ["Y", 0.8732, 0.147, 0.6294], ["O", 0.134, 0.6208, 0.9923], ["Ga", 0.0914, 0.5632, 0.7601], ["O", 0.0382, 0.5541, 0.4795], ["O", 0.8263, 0.4869, 0.5574], ["O", 0.5611, 0.9712, 0.7982], ["O", 0.4652, 0.808, 0.7494], ["O", 0.6742, 0.7395, 0.8831], ["Y", 0.4577, 0.1482, 0.5309], ["O", 0.9884, 0.7651, 0.9503], ["O", 0.4648, 0.3369, 0.8595], ["Y", 0.9603, 0.8318, 0.6349], ["O", 0.4551, 0.5634, 0.7364], ["Y", 0.5734, 0.9747, 0.6166], ["Y", 0.0307, 0.7824, 0.5134], ["Y", 0.6498, 0.9138, 0.919], ["Ga", 0.172, 0.3259, 0.6067], ["Ga", 0.8162, 0.7876, 0.8554], ["O", 0.2571, 0.0639, 0.9511], ["O", 0.7784, 0.8414, 0.8024], ["O", 0.8198, 0.3036, 0.8852], ["Ga", 0.3918, 0.9625, 0.7845], ["O", 0.7934, 0.7713, 0.4894], ["O", 0.0172, 0.2012, 0.9543], ["O", 0.8025, 0.412, 0.7894], ["O", 0.625, 0.1202, 0.9962], ["Y", 0.2693, 0.7736, 0.6834], ["Ga", 0.9944, 0.4693, 0.5565], ["O", 0.1618, 0.7785, 0.6238], ["O", 0.8995, 0.2886, 0.6868], ["Ga", 0.2261, 0.6296, 0.5977]]}, "structure_after_r2scan": {"lattice_angstrom": [[10.88, 0.0, 0.0], [0.0, 10.88, 0.0], [0.0, 0.0, 31.172]], "sites_fractional": [["Si", 0.0198, 0.0217, 0.4371], ["Si", 0.2726, 0.1557, 0.4577], ["Si", 0.9794, 0.4806, 0.4409], ["Si", 0.2748, 0.7625, 0.4325], ["Si", 0.5003, 0.9599, 0.4371], ["Si", 0.774, 0.2683, 0.4405], ["Si", 0.5112, 0.5287, 0.4406], ["Si", 0.738, 0.718, 0.4419], ["Si", 0.1166, 0.3845, 0.3923], ["Si", 0.3847, 0.1126, 0.395], ["Si", 0.1268, 0.8761, 0.3942], ["Si", 0.3807, 0.6227, 0.3903], ["Si", 0.6223, 0.3754, 0.3996], ["Si", 0.8767, 0.1284, 0.3943], ["Si", 0.6412, 0.8621, 0.3927], ["Si", 0.8756, 0.6169, 0.3925], ["Si", 0.0016, 0.2506, 0.3498], ["Si", 0.2515, 0.9997, 0.3497], ["Si", 0.9999, 0.7494, 0.3506], ["Si", 0.2502, 0.499, 0.3494], ["Si", 0.5017, 0.2515, 0.3524], ["Si", 0.7536, 0.001, 0.3502], ["Si", 0.5034, 0.7516, 0.3482], ["Si", 0.7445, 0.4946, 0.3505], ["Si", 0.125, 0.125, 0.3054], ["Si", 0.375, 0.375, 0.3054], ["Si", 0.125, 0.625, 0.3054], ["Si", 0.375, 0.875, 0.3054], ["Si", 0.625, 0.125, 0.3054], ["Si", 0.875, 0.375, 0.3054], ["Si", 0.625, 0.625, 0.3054], ["Si", 0.875, 0.875, 0.3054], ["Si", 0.0, 0.0, 0.2618], ["Si", 0.25, 0.25, 0.2618], ["Si", 0.0, 0.5, 0.2618], ["Si", 0.25, 0.75, 0.2618], ["Si", 0.5, 0.0, 0.2618], ["Si", 0.75, 0.25, 0.2618], ["Si", 0.5, 0.5, 0.2618], ["Si", 0.75, 0.75, 0.2618], ["Si", 0.125, 0.375, 0.2181], ["Si", 0.375, 0.125, 0.2181], ["Si", 0.125, 0.875, 0.2181], ["Si", 0.375, 0.625, 0.2181], ["Si", 0.625, 0.375, 0.2181], ["Si", 0.875, 0.125, 0.2181], ["Si", 0.625, 0.875, 0.2181], ["Si", 0.875, 0.625, 0.2181], ["Si", 0.0, 0.25, 0.1745], ["Si", 0.25, 0.0, 0.1745], ["Si", 0.0, 0.75, 0.1745], ["Si", 0.25, 0.5, 0.1745], ["Si", 0.5, 0.25, 0.1745], ["Si", 0.75, 0.0, 0.1745], ["Si", 0.5, 0.75, 0.1745], ["Si", 0.75, 0.5, 0.1745], ["Si", 0.125, 0.125, 0.1309], ["Si", 0.375, 0.375, 0.1309], ["Si", 0.125, 0.625, 0.1309], ["Si", 0.375, 0.875, 0.1309], ["Si", 0.625, 0.125, 0.1309], ["Si", 0.875, 0.375, 0.1309], ["Si", 0.625, 0.625, 0.1309], ["Si", 0.875, 0.875, 0.1309], ["Si", 0.0036, 0.9982, 0.0857], ["Si", 0.2456, 0.2514, 0.0867], ["Si", 0.9944, 0.5021, 0.0864], ["Si", 0.2503, 0.752, 0.0851], ["Si", 0.4985, 0.0032, 0.0883], ["Si", 0.746, 0.2536, 0.0883], ["Si", 0.498, 0.503, 0.0864], ["Si", 0.751, 0.7493, 0.0857], ["Si", 0.1189, 0.3753, 0.0435], ["Si", 0.3695, 0.1243, 0.044], ["Si", 0.1266, 0.8771, 0.0378], ["Si", 0.377, 0.6258, 0.0407], ["Si", 0.618, 0.3743, 0.043], ["Si", 0.878, 0.1327, 0.0467], ["Si", 0.6276, 0.8826, 0.0452], ["Si", 0.8701, 0.6237, 0.0387], ["Si", 0.9736, 0.2709, 0.9997], ["Si", 0.28, 0.9841, 0.9956], ["Si", 0.0254, 0.7221, 0.9969], ["Si", 0.2308, 0.5104, 0.0006], ["Si", 0.5086, 0.2287, 0.0003], ["Si", 0.7342, 0.0352, 0.0047], ["Si", 0.4897, 0.776, 0.0014], ["Si", 0.7597, 0.4717, 0.9977], ["Y", 0.2237, 0.9782, 0.6113], ["Y", 0.6216, 0.318, 0.9041], ["Ga", 0.1393, 0.1575, 0.9205], ["O", 0.4552, 0.3181, 0.6727], ["Y", 0.4794, 0.4054, 0.6121], ["O", 0.6212, 0.8006, 0.5709], ["O", 0.08, 0.3359, 0.5242], ["O", 0.3988, 0.5734, 0.8254], ["O", 0.0562, 0.8326, 0.7058], ["O", 0.6552, 0.6216, 0.7774], ["O", 0.6881, 0.4931, 0.9516], ["O", 0.0481, 0.0199, 0.6452], ["O", 0.0978, 0.4604, 0.7105], ["Ga", 0.6273, 0.8009, 0.7724], ["Ga", 0.0673, 0.2978, 0.7049], ["Ga", 0.3796, 0.6632, 0.7756], ["Y", 0.5308, 0.4366, 0.802], ["O", 0.2273, 0.7267, 0.4806], ["O", 0.2014, 0.2625, 0.6705], ["O", 0.0874, 0.944, 0.7895], ["Y", 0.2288, 0.2365, 0.8026], ["O", 0.4729, 0.2521, 0.95], ["Y", 0.5984, 0.6393, 0.698], ["O", 0.9469, 0.6293, 0.7649], ["Y", 0.3685, 0.7498, 0.8748], ["O", 0.871, 0.6415, 0.631], ["O", 0.6216, 0.2074, 0.7732], ["O", 0.425, 0.5055, 0.4812], ["Y", 0.3155, 0.4372, 0.7059], ["O", 0.3209, 0.0718, 0.7536], ["O", 0.2306, 0.2533, 0.8846], ["O", 0.125, 0.4527, 0.8077], ["O", 0.8176, 0.1068, 0.8199], ["O", 0.5517, 0.989, 0.4849], ["Ga", 0.0652, 0.728, 0.9006], ["Y", 0.4778, 0.174, 0.7226], ["Y", 0.8528, 0.4414, 0.65], ["O", 0.1194, 0.1342, 0.4519], ["O", 0.97, 0.9731, 0.484], ["O", 0.5408, 0.3047, 0.5572], ["O", 0.6614, 0.479, 0.8636], ["O", 0.3052, 0.0505, 0.4935], ["Y", 0.8645, 0.0959, 0.8917], ["O", 0.2886, 0.9566, 0.6764], ["O", 0.8992, 0.1226, 0.5601], ["O", 0.6512, 0.0739, 0.5639], ["O", 0.5774, 0.7402, 0.9608], ["O", 0.0262, 0.3749, 0.6129], ["Y", 0.8431, 0.2063, 0.7616], ["O", 0.2849, 0.4205, 0.5831], ["O", 0.1489, 0.5802, 0.8877], ["O", 0.492, 0.7832, 0.6503], ["O", 0.782, 0.0095, 0.9567], ["Ga", 0.0229, 0.5208, 0.8514], ["Y", 0.7413, 0.2771, 0.5524], ["O", 0.8752, 0.3777, 0.4537], ["O", 0.3929, 0.8534, 0.4471], ["O", 0.7192, 0.8029, 0.7186], ["O", 0.1634, 0.9001, 0.5458], ["O", 0.1111, 0.5913, 0.5587], ["O", 0.6137, 0.1117, 0.8781], ["O", 0.3838, 0.8769, 0.9846], ["O", 0.238, 0.6365, 0.7423], ["O", 0.4409, 0.5852, 0.9109], ["Y", 0.136, 0.0185, 0.7169], ["O", 0.9005, 0.8179, 0.5631], ["O", 0.0587, 0.069, 0.8779], ["O", 0.3341, 0.5702, 0.6493], ["O", 0.4103, 0.9846, 0.5766], ["Y", 0.2457, 0.4588, 0.5099], ["Y", 0.7822, 0.9605, 0.5272], ["Y", 0.772, 0.6596, 0.5726], ["Y", 0.3477, 0.8572, 0.5225], ["O", 0.7303, 0.2017, 0.4841], ["O", 0.5964, 0.0485, 0.6842], ["Y", 0.9363, 0.8395, 0.7627], ["O", 0.8679, 0.3714, 0.9858], ["Y", 0.4047, 0.1168, 0.8936], ["O", 0.7531, 0.5076, 0.7055], ["O", 0.4531, 0.9195, 0.8943], ["O", 0.3663, 0.6845, 0.5658], ["O", 0.334, 0.8086, 0.8086], ["Ga", 0.7344, 0.9597, 0.6978], ["O", 0.7553, 0.2897, 0.6206], ["O", 0.3646, 0.3204, 0.7642], ["O", 0.9573, 0.6975, 0.8547], ["O", 0.0759, 0.2036, 0.7547], ["O", 0.6045, 0.567, 0.6148], ["O", 0.2726, 0.4321, 0.9602], ["O", 0.2032, 0.163, 0.5822], ["Ga", 0.6491, 0.0914, 0.8186], ["O", 0.182, 0.8369, 0.8827], ["O", 0.3047, 0.2788, 0.4834], ["Ga", 0.7994, 0.5431, 0.761], ["Y", 0.0791, 0.1321, 0.529], ["O", 0.2957, 0.054, 0.8362], ["Ga", 0.8262, 0.4241, 0.8528], ["O", 0.625, 0.6241, 0.454], ["Ga", 0.5049, 0.7, 0.5992], ["O", 0.812, 0.9107, 0.8835], ["Y", 0.3095, 0.4447, 0.8928], ["O", 0.8637, 0.0228, 0.7284], ["Ga", 0.606, 0.6023, 0.9151], ["Ga", 0.1466, 0.9598, 0.8438], ["O", 0.7903, 0.9458, 0.6405], ["Y", 0.8825, 0.1297, 0.6333], ["O", 0.1336, 0.6206, 0.9873], ["Ga", 0.0969, 0.552, 0.7598], ["O", 0.0367, 0.5603, 0.4791], ["O", 0.838, 0.4707, 0.556], ["O", 0.5557, 0.9602, 0.7948], ["O", 0.4752, 0.7724, 0.7411], ["O", 0.6566, 0.7269, 0.8803], ["Y", 0.474, 0.1336, 0.5314], ["O", 0.9809, 0.7625, 0.9493], ["O", 0.4589, 0.3169, 0.8591], ["Y", 0.9722, 0.8141, 0.641], ["O", 0.4659, 0.5332, 0.7363], ["Y", 0.5787, 0.9597, 0.6182], ["Y", 0.0407, 0.7625, 0.5151], ["Y", 0.6393, 0.9026, 0.9182], ["Ga", 0.1826, 0.3055, 0.6124], ["Ga", 0.8032, 0.7686, 0.8545], ["O", 0.2548, 0.0588, 0.9499], ["O", 0.771, 0.8298, 0.8017], ["O", 0.8107, 0.288, 0.8875], ["Ga", 0.3826, 0.9614, 0.7929], ["O", 0.7994, 0.771, 0.4853], ["O", 0.0135, 0.2024, 0.955], ["O", 0.8054, 0.396, 0.7915], ["O", 0.6185, 0.1271, 0.9944], ["Y", 0.3005, 0.7619, 0.6857], ["Ga", 0.0051, 0.4501, 0.5586], ["O", 0.175, 0.7621, 0.6271], ["O", 0.9082, 0.2679, 0.6899], ["Ga", 0.2373, 0.6165, 0.6006]]}, "definitions": "The barrier for holes is the channel's valence edge less the insulator's, and that for electrons is the insulator's conduction edge less the channel's. By our own rule, the glass's valence edge passes over one filled level for every 20 anions, which in oxides usually puts it 0.2 to 0.7 eV under the highest, and with nitrogen can put it further. Its conduction edge passes over up to as many empty levels that are spread over fewer than ten atoms.", "run_times": ["r²SCAN and HSE06 on the channel's crystal in our DFT code (8 atoms): 26 s on 16 vCPUs (Intel Xeon).", "melt, quench and vibrations of the glass with PET-MAD, 6 runs (105 atoms): 2,072 to 2,583 s each on 4 vCPUs (AMD EPYC).", "r²SCAN relaxation of the glass in our DFT code, 6 runs (105 atoms): 153 to 570 s each on 16 vCPUs (AMD EPYC, Intel Xeon).", "levels of the glass in our DFT code, once with HSE06 and twice with dielectric-dependent PBE0, 6 runs (105 atoms): 259 to 563 s each on 16 vCPUs (AMD EPYC, Intel Xeon).", "melt and quench of the insulator on the channel with PET-MAD, 10 runs (224 atoms): 663 to 2,727 s each on 16 vCPUs (AMD EPYC, Intel Xeon).", "r²SCAN relaxation of the stack in our DFT code, 10 runs (224 atoms): 128 to 267 s each on 16 vCPUs (AMD EPYC, Intel Xeon)."]}